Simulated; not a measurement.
{"formula": "Rh2AuBe3", "space_group": "P4/mmm", "property": "orbital make-up of the electronic states", "method": {"name": "r²SCAN, with Löwdin's projections of the states", "program": "our DFT code", "known_error": "In our tests on 61 crystals, our DFT code and VASP agreed within 0.05 eV on a centre and 1 point on a share nine times in ten, but another choice of orbitals often changes a share by 10 to 60% of itself, and typically moves a centre by 0.1 eV, or by 0.3 for an early metal's d and 0.7 for a metal's p."}, "notes": ["Our DFT code projects the states on free atoms' orbitals, made orthogonal by Löwdin's method, and our own script averages over energy, so counts and shares are approximate.", "A shell's centre is the mean energy of the middle 80% of its filled states, over all its element's atoms, and its marks are the means around their 10% and 90% points. Its count includes its share of the bonds, so a formally empty shell has one too.", "Energies are from the Fermi level, and states are counted down to −12 eV. A shell may have gaps between its marks, so its centre is a mean and needn't be a level. Weight in a distant band can pull a mark far out, and the centre too.", "Densities of states are of both spins, and are converged to about 5%, except beside narrow peaks and in dips. Those at the Fermi level are averaged over about 0.1 eV, so beside a steep edge they take in its tail.", "These states are calculated without spin–orbit coupling, which would split Au 5d."], "caution": "Some of these results are doubtful; see the notes after them.", "structure": {"cell": {"a": 2.841, "c": 8.363}, "sites": [["Rh", "2g", 0, 0, 0.3362], ["Au", "1a", 0, 0, 0], ["Be", "1d", 0.5, 0.5, 0.5], ["Be", "2h", 0.5, 0.5, 0.2001]], "relaxed_in": "r²SCAN", "starting_structure": "a calculated one from the Open Quantum Materials Database"}, "values": {"filled_shells": {"Rh 4d": {"electrons_per_atom": 8.3, "centre_eV": -2.83, "lower_mark_eV": -5.3, "upper_mark_eV": -1.0}, "Au 5d": {"electrons_per_atom": 9.5, "centre_eV": -5.45, "lower_mark_eV": -7.2, "upper_mark_eV": -3.0}}, "states_at_the_fermi_level_per_eV_per_atom": 0.19, "mean_states_per_eV_per_atom_in_ranges_from_the_fermi_level": {"−1.5 to 0 eV": 0.53, "−0.3 to 0 eV": 0.21, "0 to 0.3 eV": 0.17, "0 to 1.5 eV": 0.18}, "shares_at_the_fermi_level_percent": {"Rh 4d": 48, "Au 5d": 7, "the rest": 45}, "states_at_the_fermi_level_per_eV_per_atom_of_its_element": {"Rh 4d": 0.27, "Au 5d": 0.081}}, "ground_state": {"method": "r²SCAN", "program": "our DFT code", "energy_above_hull_meV_per_atom": 12, "magnetic_order": "none"}, "notes_on_the_results": {"notes": ["Within 1.5 eV of the Fermi level the density of states, per eV and atom and averaged over about 0.1 eV, is highest (0.92) at the lower end of that range. Within 1.5 eV of the Fermi level it is lowest (0.15) at +1.05 eV.", "The rest of the states lies in shells that aren't named, such as most elements' outer s, or in no orbital, as between the atoms. At the Fermi level it is so large that the named shells are a poor description. Most metals' empty p shells aren't projected on, so their neighbours' counts and shares take in part of that weight.", "The remaining notes are on the crystal's structure and ground state.", "The crystal lies 12 meV per atom above another structure of this formula, one built by analogy with a form of Mg₃Rh₂Au, in space group Cmmm."]}, "run_times": {"this_property": ["Our DFT code, r²SCAN single point with density of states (6 atoms, 720 k-points, 4,232-point k-mesh for the density of states): 28 s on 4 vCPUs (Intel Xeon)."]}}